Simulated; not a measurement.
{"material": "amorphous GeO₂", "defect": "Mo in place of Ge", "method": "These results are calculated by density functional theory, in the hybrid HSE06 unless a key names another functional. The film is modelled by 6 periodic cells, with no surface, which were chosen from 11 for a low energy and a wide gap. First the learned potential PET-MAD-S 1.6 quenched them from the melt at about 60 K/ps, with springs to keep hot anions from pairing. r²SCAN then aged each by keeping whichever of over 100 local disturbances lowered it, and r²SCAN+rVV10 relaxed it to zero stress. Plain r²SCAN then relaxed its atoms once more. Each site is a random Ge atom of a cell. The film only relaxes about the defect, and isn't melted or annealed with it, so an impurity that was there during growth may be bonded otherwise. Our plane-wave PAW DFT code relaxed each charge at fixed volume and spin, first in r²SCAN (500 eV) from distorted starts and from the neighbouring charges' structures, and then in HSE06 (450 eV) from the best of those, at the k-point (¼, ¼, ¼), with Γ too for the band edges. Spin–orbit coupling and zero-point motion are left out. Charged cells have Kumagai and Oba's correction, and vertical levels that of Gake et al., both in our own code, with the film's dielectric constants from perturbation theory in r²SCAN, at Γ in one to three of its cells.", "known_error": "In our tests, mostly on vacancies, H and main-group guests in oxides and nitrides, a site's thermodynamic level in HSE06 moved by 0.05 eV in VASP at the same structures (root mean square), by 0.2 in a cell four times as large, and by 0.2 with 60% more starts, which moved a mean of six sites by 0.1. Most hardly moved, and a few by 1 eV or more. Those starts moved HSE06's vertical levels by 0.4 eV, and formation energies in both HSE06 and r²SCAN by 0.2, apart from two sites in Si₃N₄. Where we compared them, HSE06's gaps of such cells lay from about 1.5 eV under measured ones (SiO₂ and AlN) to about 1 over (Nb₂O₅), so whether a level near an edge is in a real film's gap isn't settled.", "check_against_measurements": "In HSE06, eleven vertical levels in amorphous oxides were 0.9 eV from measured absorption, photoemission and detrapping energies (root mean square), which misses our bar of 0.6, though an absorption also has the attraction that these leave out. The error in a change was 1.2 eV, against 2.1 for predicting none. HSE06's thermodynamic levels in two silicate glasses failed against redox potentials in melts: under 80% of pairs were in order, and changes were worse than predicting none. A melt compensates each charge and these cells don't, and the errors follow the defect's charge, by about 1 eV for each unit.", "definitions": "A level is the Fermi level at which two relaxed charges are equal in energy, whatever barrier lies between them. A vertical level keeps the atoms of its first charge, and has no attraction between electron and hole. Each method's edges are its own highest filled and lowest empty levels of the same cell with nothing added. They can be tail states, and they and the film's own traps can lie on the miscoordinated atoms that a fast quench leaves. U is the level at which a charge gains an electron less that at which it loses one. It is given only at sites where every carrier is on or beside the defect, and the spin on the Mo changes in both steps with no bond between anions made or broken, so its mean needn't be the difference of the mean levels. A carrier counts as spread if under about half of it lies in a sphere of 15 atoms' volume. So small a cell can't hold a shallow, hydrogen-like state. A state with no unpaired electron is spin-restricted. Each method has its own state of each charge, which is the lowest that it found, except that one with a spread carrier has to be 0.7 eV lower to count, and one with a carrier trapped elsewhere 0.5 eV. Charges that weren't tried can be lower, as the film itself can trap further carriers. A bond is any contact within 0.45 Å of the covalent radii's sum that no third atom bridges at over 80°. Formation energies have the Fermi level at the method's own valence edge, and exchange atoms with bcc Mo and Ge. They leave out what the glass itself gained, where undoing the defect shows a gain. If the Mo held all the change, its formal valence would be the charge plus 4. An atom's spin or share is that in its Voronoi cell.", "charges_tried": ["+2", "+1", "0", "−1"], "site": "6 of 6", "place_angstrom": [10.29, 5.98, 3.48], "bonds_of_the_Ge_that_was_there_in_r2scan": "O at 1.75, O at 1.75, O at 1.75, O at 1.77 Å", "the_host_cells_atoms_by_number_of_bonds_in_r2scan": {"Ge": {"4": 36}, "O": {"2": 72}}, "structure_before_relaxing_made_from_the_r2scan_host": {"lattice_angstrom": [[12.216, -0.336, -0.375], [-0.352, 12.298, 0.174], [-0.378, 0.186, 11.481]], "positions_angstrom": {"Ge1": [4.86, 0.44, 0.19], "Ge2": [6.83, 8.52, 10.1], "Ge3": [-0.54, 3.35, 10.43], "Ge4": [0.73, 9.36, 10.86], "Ge5": [4.32, 2.21, 8.97], "Ge6": [9.07, 8.0, 1.31], "Ge7": [1.39, 0.42, 5.83], "Ge8": [5.92, 10.61, 8.27], "Ge9": [1.84, 3.31, 5.37], "Ge10": [2.24, 6.26, 4.77], "Ge11": [1.4, 2.48, 8.1], "Ge12": [11.34, 9.26, 7.46], "Ge13": [0.03, 0.58, 3.05], "Ge14": [2.13, 7.08, 8.0], "Ge15": [7.05, 9.04, 5.98], "Ge16": [1.27, 8.75, 3.51], "Ge17": [6.58, 1.39, 7.22], "Ge18": [6.08, 2.75, 1.65], "Ge19": [3.29, 4.46, 1.14], "Ge20": [4.14, 5.23, 9.86], "Ge21": [1.81, 9.72, 6.42], "Ge22": [4.03, 10.02, 10.54], "Ge23": [-0.35, 6.58, 10.3], "Ge24": [3.63, 7.49, 2.4], "Ge25": [1.88, 1.79, 1.03], "Ge26": [6.91, 4.95, 11.27], "Ge27": [7.38, 5.02, 2.96], "Ge28": [11.21, 3.07, 3.67], "Ge29": [9.01, 1.97, 5.55], "Ge30": [6.43, 7.96, 3.19], "Ge31": [9.42, 6.96, 6.29], "Ge32": [11.46, 10.01, 1.29], "Ge33": [9.22, 1.82, 8.48], "Ge34": [9.28, 11.52, 6.87], "Ge35": [8.71, 6.24, 9.04], "O36": [11.63, 1.87, 2.5], "O37": [2.03, 3.4, 1.7], "O38": [2.29, 3.55, 7.04], "O39": [2.88, 4.55, 10.86], "O40": [0.54, 10.41, 0.48], "O41": [0.18, 3.42, 8.85], "O42": [-0.02, 9.72, 9.33], "O43": [9.75, 2.62, 7.01], "O44": [10.88, 11.55, 1.84], "O45": [1.59, 0.6, 2.27], "O46": [3.52, 6.52, 8.88], "O47": [2.37, 8.69, 2.14], "O48": [0.56, 1.89, -0.12], "O49": [5.15, 1.23, 10.16], "O50": [9.58, 0.33, 5.34], "O51": [1.99, 6.26, 6.47], "O52": [7.41, 7.42, 8.84], "O53": [8.11, 7.6, -0.08], "O54": [2.33, 1.67, 4.97], "O55": [-0.35, 4.98, 11.04], "O56": [7.47, 2.04, 8.59], "O57": [10.27, 6.95, 2.03], "O58": [6.99, 3.31, 3.04], "O59": [6.51, 3.29, 11.62], "O60": [4.78, 3.91, 1.82], "O61": [9.41, 0.08, 8.22], "O62": [2.63, 1.84, 9.15], "O63": [5.15, 8.23, 2.01], "O64": [6.4, 11.95, 7.29], "O65": [4.89, 1.72, 7.39], "O66": [8.73, 5.37, 3.98], "O67": [9.08, 5.65, 7.42], "O68": [2.01, 11.43, 6.69], "O69": [8.31, 10.18, 6.35], "O70": [6.22, 6.23, 3.46], "O71": [10.04, 9.28, 0.63], "O72": [10.02, 8.15, 7.45], "O73": [4.78, 3.89, 8.95], "O74": [5.81, 9.23, 7.19], "O75": [5.75, 1.04, 1.59], "O76": [2.24, 9.49, 4.76], "O77": [9.56, 2.81, 4.15], "O78": [-0.15, 12.2, 4.83], "O79": [3.34, 1.26, 0.28], "O80": [10.88, 10.87, 7.05], "O81": [10.2, 6.75, 9.81], "O82": [3.65, 7.04, 4.11], "O83": [11.3, 4.65, 2.97], "O84": [0.3, 7.75, 11.42], "O85": [0.6, 6.76, 8.8], "O86": [2.43, 4.57, 4.33], "O87": [7.99, 8.47, 2.6], "O88": [8.1, 4.91, 10.01], "O89": [4.17, 11.19, 11.86], "O90": [10.01, 2.49, 9.87], "O91": [5.13, 8.65, 10.6], "O92": [2.62, 8.74, 7.64], "O93": [0.89, 7.09, 3.99], "O94": [7.26, 2.0, 5.72], "O95": [0.08, 3.34, 5.4], "O96": [2.45, 9.33, 10.61], "O97": [4.36, 10.87, 9.03], "O98": [10.63, 6.73, 5.05], "O99": [-0.19, 9.58, 3.14], "O100": [7.88, 5.41, 1.32], "O101": [7.87, 7.52, 5.71], "O102": [6.14, 9.1, 4.48], "O103": [7.12, 10.16, 9.5], "O104": [0.17, 9.12, 6.52], "O105": [5.48, 5.87, 10.8], "O106": [0.64, 1.18, 7.22], "O107": [3.06, 6.14, 1.46], "Mo108": [10.29, 5.98, 3.48]}}, "gap_in_hse06_ev": 5.16, "gap_in_r2scan_ev": 3.88, "levels": [{"charges": "+2/+1", "above_valence_edge_in_hse06_ev": 1.91, "below_conduction_edge_in_hse06_ev": 3.25, "above_valence_edge_in_r2scan_ev": 1.27}, {"charges": "+1/0", "above_valence_edge_in_hse06_ev": 3.31, "below_conduction_edge_in_hse06_ev": 1.84, "above_valence_edge_in_r2scan_ev": 2.57}, {"charges": "0/−1", "above_valence_edge_in_hse06_ev": 5.51, "below_conduction_edge_in_hse06_ev": -0.35, "above_valence_edge_in_r2scan_ev": 4.59, "notes_on_hse06": ["Here it lies above the conduction edge, so charge −1 is at best metastable."]}], "vertical_levels": [{"from_charge": "+2", "to_charge": "+1", "above_valence_edge_in_hse06_ev": 3.04, "below_conduction_edge_in_hse06_ev": 2.12}, {"from_charge": "+1", "to_charge": "+2", "above_valence_edge_in_hse06_ev": 0.77, "below_conduction_edge_in_hse06_ev": 4.39}, {"from_charge": "+1", "to_charge": "0", "above_valence_edge_in_hse06_ev": 4.39, "below_conduction_edge_in_hse06_ev": 0.77}, {"from_charge": "0", "to_charge": "+1", "above_valence_edge_in_hse06_ev": 2.23, "below_conduction_edge_in_hse06_ev": 2.93}, {"from_charge": "−1", "to_charge": "0", "above_valence_edge_in_hse06_ev": 3.89, "below_conduction_edge_in_hse06_ev": 1.27}], "u_by_charge_in_hse06_ev": {"+1": 1.41, "0": 2.2}, "states_in_hse06": [{"charge": "+2", "unpaired_electrons": 0, "lowest_of_the_charges_tried_at_fermi_levels": "below 1.91 eV", "formation_energy_in_r2scan_ev": -3.69, "correction_included_in_hse06_ev": 1.29, "bonds_of_the_added_Mo": "O at 1.74, O at 1.77, O at 1.78, O at 1.80, O at 2.39 Å", "unpaired_electrons_tried_in_either_method": [0], "starts": {"HSE06": 1, "r²SCAN": 7}, "largest_force_ev_per_angstrom": 0.025, "relaxed_positions_of_atoms_that_moved_over_0.15_angstrom": {"Ge6": [9.06, 8.13, 1.14], "Ge12": [11.36, 9.44, 7.52], "Ge15": [7.09, 9.2, 5.87], "Ge19": [3.43, 4.45, 1.07], "Ge27": [7.37, 5.05, 2.81], "Ge28": [11.15, 2.94, 3.88], "Ge29": [8.92, 2.15, 5.74], "Ge31": [9.41, 7.18, 6.41], "Ge33": [9.12, 1.84, 8.64], "O36": [11.37, 1.79, 2.64], "O37": [2.39, 3.21, 1.67], "O43": [9.61, 2.75, 7.22], "O45": [1.53, 0.68, 2.41], "O46": [3.55, 6.43, 8.69], "O49": [5.09, 1.32, 10.31], "O50": [9.58, 0.56, 5.43], "O51": [1.74, 6.32, 6.41], "O53": [8.17, 7.63, -0.23], "O56": [7.37, 2.0, 8.7], "O57": [10.33, 7.0, 1.9], "O59": [6.69, 3.24, 11.63], "O60": [5.03, 4.09, 1.67], "O62": [2.6, 2.0, 9.32], "O63": [5.16, 8.07, 2.0], "O65": [4.8, 1.61, 7.48], "O66": [9.0, 5.49, 3.58], "O69": [8.36, 10.34, 6.18], "O70": [6.42, 6.26, 3.6], "O72": [10.01, 8.34, 7.54], "O75": [5.6, 1.12, 1.65], "O77": [9.53, 3.11, 4.43], "O79": [3.13, 0.66, 0.3], "O80": [10.86, 11.03, 7.12], "O83": [11.4, 4.57, 3.11], "O89": [4.43, 11.13, 11.85], "O90": [9.97, 2.45, 10.03], "O93": [0.7, 7.06, 3.91], "O94": [7.18, 2.14, 5.84], "O101": [7.96, 7.68, 5.63], "O102": [6.21, 9.18, 4.36], "O105": [5.56, 5.84, 10.67], "O106": [0.78, 1.14, 7.31], "Mo108": [10.61, 6.12, 3.42]}}, {"charge": "+1", "unpaired_electrons": 1, "carriers": "on or beside the defect", "lowest_of_the_charges_tried_at_fermi_levels": "above 1.91 eV and below 3.31 eV", "formation_energy_in_r2scan_ev": -2.42, "correction_included_in_hse06_ev": 0.37, "bonds_of_the_added_Mo": "O at 1.80, O at 1.81, O at 1.84, O at 1.87, O at 2.35 Å", "atoms_with_most_spin": [{"atom": "Mo108", "spin": 0.76}], "unpaired_electrons_tried_in_either_method": [1], "starts": {"HSE06": 1, "r²SCAN": 8}, "largest_force_ev_per_angstrom": 0.054, "relaxed_positions_of_atoms_that_moved_over_0.15_angstrom": {"Ge6": [9.05, 8.11, 1.15], "Ge27": [7.55, 5.06, 2.88], "Ge28": [11.15, 2.96, 3.86], "Ge29": [8.92, 2.1, 5.72], "Ge33": [9.1, 1.82, 8.64], "O36": [11.35, 1.75, 2.65], "O37": [2.26, 3.27, 1.66], "O41": [0.05, 3.29, 8.89], "O43": [9.61, 2.71, 7.21], "O45": [1.53, 0.69, 2.41], "O46": [3.55, 6.44, 8.72], "O49": [5.09, 1.31, 10.29], "O50": [9.55, 0.49, 5.45], "O51": [1.79, 6.31, 6.4], "O53": [8.15, 7.64, -0.23], "O56": [7.35, 2.0, 8.69], "O57": [10.31, 7.02, 1.85], "O58": [7.14, 3.37, 2.99], "O60": [4.94, 4.02, 1.73], "O62": [2.6, 2.02, 9.33], "O65": [4.79, 1.64, 7.48], "O66": [9.01, 5.54, 3.74], "O68": [2.14, 11.38, 6.6], "O70": [6.43, 6.23, 3.51], "O76": [2.2, 9.34, 4.78], "O77": [9.52, 3.04, 4.41], "O79": [3.16, 0.75, 0.33], "O80": [10.81, 10.99, 7.18], "O83": [11.49, 4.53, 3.13], "O89": [4.4, 11.15, 11.85], "O90": [9.95, 2.44, 10.02], "O93": [0.77, 7.04, 3.88], "O94": [7.17, 2.11, 5.83], "O95": [0.08, 3.17, 5.51], "O98": [10.69, 6.86, 5.1], "O104": [0.11, 9.28, 6.53], "O106": [0.81, 1.08, 7.33], "Mo108": [10.71, 6.15, 3.37]}}, {"charge": "0", "unpaired_electrons": 2, "carriers": "on or beside the defect", "lowest_of_the_charges_tried_at_fermi_levels": "above 3.31 eV", "formation_energy_in_r2scan_ev": 0.15, "bonds_of_the_added_Mo": "O at 1.87, O at 1.89, O at 1.89, O at 1.95, O at 2.32 Å", "atoms_with_most_spin": [{"atom": "Mo108", "spin": 1.56}, {"atom": "O66", "spin": 0.11, "from_the_added_atom_angstrom": 2.0, "bonds": "Ge at 1.71, Mo at 1.95 Å"}], "unpaired_electrons_tried_in_either_method": [0, 2], "starts": {"HSE06": 1, "r²SCAN": 13}, "largest_force_ev_per_angstrom": 0.011, "relaxed_positions_of_atoms_that_moved_over_0.15_angstrom": {"Ge27": [7.61, 5.1, 2.96], "O36": [11.43, 1.7, 2.55], "O41": [0.09, 3.28, 8.85], "O57": [10.36, 7.01, 1.83], "O58": [7.13, 3.4, 3.02], "O66": [9.0, 5.52, 3.86], "O68": [2.15, 11.37, 6.6], "O70": [6.38, 6.23, 3.49], "O77": [9.55, 2.91, 4.27], "O79": [3.27, 0.99, 0.32], "O80": [10.82, 10.94, 7.19], "O83": [11.57, 4.48, 3.03], "O89": [4.34, 11.2, 11.86], "O95": [0.09, 3.1, 5.42], "O98": [10.75, 6.81, 5.21], "O104": [0.11, 9.27, 6.51], "O106": [0.8, 1.06, 7.27], "Mo108": [10.8, 6.14, 3.44]}}, {"charge": "−1", "unpaired_electrons": 3, "carriers": "on or beside the defect", "formation_energy_in_r2scan_ev": 4.74, "correction_included_in_hse06_ev": 0.21, "bonds_of_the_added_Mo": "O at 1.96, O at 2.00, O at 2.02, O at 2.03, O at 2.35 Å", "atoms_with_most_spin": [{"atom": "Mo108", "spin": 2.38}, {"atom": "O83", "spin": 0.14, "from_the_added_atom_angstrom": 2.0, "bonds": "Ge at 1.69, Mo at 2.02 Å"}, {"atom": "O57", "spin": 0.13, "from_the_added_atom_angstrom": 2.0, "bonds": "Ge at 1.70, Mo at 2.03 Å"}, {"atom": "O66", "spin": 0.1, "from_the_added_atom_angstrom": 2.0, "bonds": "Ge at 1.69, Mo at 2.00 Å"}], "other_minima": [{"uncorrected_energy_over_this_in_hse06_ev": 0.41, "unpaired_electrons": 1}], "unpaired_electrons_tried_in_either_method": [1, 3], "starts": {"HSE06": 2, "r²SCAN": 11}, "largest_force_ev_per_angstrom": 0.023, "relaxed_positions_of_atoms_that_moved_over_0.15_angstrom": {"Ge6": [9.14, 7.83, 1.23], "Ge18": [6.11, 2.84, 1.78], "Ge26": [6.87, 5.07, 11.38], "Ge27": [7.61, 5.09, 3.11], "Ge28": [11.19, 3.04, 3.42], "Ge31": [9.45, 6.96, 6.44], "O36": [11.51, 1.67, 2.4], "O39": [2.93, 4.49, 10.98], "O44": [10.84, 11.41, 1.87], "O46": [3.37, 6.51, 8.99], "O57": [10.4, 6.79, 1.69], "O59": [6.42, 3.42, 11.71], "O60": [4.7, 3.83, 2.04], "O66": [8.96, 5.47, 4.04], "O67": [9.05, 5.67, 7.57], "O70": [6.35, 6.23, 3.6], "O72": [9.95, 8.23, 7.6], "O80": [10.84, 10.93, 7.21], "O83": [11.35, 4.46, 2.52], "O87": [8.09, 8.38, 2.53], "O95": [0.05, 3.27, 5.19], "O96": [2.48, 9.46, 10.68], "O98": [10.79, 6.73, 5.42], "O104": [0.09, 9.26, 6.54], "Mo108": [10.8, 6.1, 3.56]}}]}